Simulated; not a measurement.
{"material": "P4/nmm LaOCl(001) on Im-3m Fe(100)", "what": "A dielectric film's permittivity, and the inverse capacitance of its ideal interface, calculated in r²SCAN+rVV10", "check_against_measurements": "The interface capacitance from this method failed its check against measurements, so it is only an ideal, abrupt interface's and shouldn't be taken for a real device's. On six measured capacitors it did worse than guessing, being about 60 m²/F too low for two of amorphous Al₂O₃, for which sapphire stood in, and from 7 too low to 9 too high for the others. The permittivities were far better than guessing, but also missed the bars that were set beforehand: the static one through a few crystals with soft modes, and the electronic one narrowly.", "cell": {"method": "Both lattices are from r²SCAN+rVV10 in VASP, and the electrode is strained to fit the film. This is the pair's smallest fit, whose faces needn't be those that would grow. The learned potential PET-MAD, with D3's dispersion, relaxed 32 placings and chose the endings and how the two lie. The potential has no spin, so it held the electrode rigid, with stand-ins for any Fe or Co. r²SCAN+rVV10 in our DFT code then relaxed the stack to 0.01 eV/Å, within any symmetry that it nearly had, and with the electrode's last 3 Å held where that potential left it. In DFT the electrode started as a ferromagnet. It wasn't searched for unstable modes, and nothing tests whether the two would react.", "film": {"bulk_lattice_lengths_A": [4.099, 4.099, 6.889], "atoms": 30, "thickness_between_outer_atoms_A": 32.8, "plane_at_the_interface_before_relaxing": "1 Cl"}, "electrode": {"bulk_lattice_lengths_A": [2.855, 2.855, 2.855], "atoms": 14, "thickness_between_outer_atoms_A": 8.3, "plane_at_the_interface_before_relaxing": "2 Fe", "strain_in_the_plane": "+1.5% and +1.5%"}, "shortest_distance_across": "2.89 Å, from the electrode's Fe to the film's Cl"}, "definitions": "The permittivity is along the film's normal. For a film of thickness t, 1/C per area is t/(ε ε₀) plus this one interface's inverse capacitance, and a capacitor's other interface adds its own. t counts from where the film would begin if all its atoms had the density of its middle, and each Å by which that plane is moved into the film adds 11.29/ε m²/F. A negative value only means that the film acts thinner than t. The added oxide thickness is the same quantity in Å of SiO₂. The electrode's imperfect screening is included. A small part of that, the Fermi level's rise within its bands, was worked out from its levels outside the program. Here t counts from 1.59 Å above the electrode's highest atom. Our DFT code's own output counts t from the input's dielectric_boundary, midway between the two sides, and lacks that small part, so it prints another value.", "with_relaxed_ions": {"method": "r²SCAN+rVV10, on 6×6 k-points with 0.15 eV of Gaussian smearing. A charged sheet over the film draws in 3×10¹² holes per cm², and the values come from a straight line through the potential's change in the film. The ions relax in its field, at 0 K, with the film free along its normal and in shear but clamped in its plane. Constant forces cancel those that the first relaxation left. Electrons were tried first, with frozen ions, and gave no value.", "program": "Our DFT code (PAW, 500 eV)", "known_error": "The permittivity was a median of 4% from measurements at room temperature, on 39 crystals, but four of the five measured above 30 came out 18 to 110% too high. The inverse capacitance failed its check, and in trials on about 40 stacks a thicker film, a tighter relaxation or an electrode's finer k-mesh moved it by up to 0.8 m²/F, but for one that then fell into another structure.", "moment_of_the_cell_bohr_magnetons": 39.4, "errors_from_the_lines_bend_and_any_leak_alone": {"permittivity": 0.03, "inverse_capacitance_m2_per_F": 0.06}, "static_permittivity": 10.5, "inverse_interface_capacitance_m2_per_F": 0.1, "added_oxide_thickness_A": 0.0}, "with_frozen_ions": {"method": "r²SCAN+rVV10, on 6×6 k-points with 0.15 eV of Gaussian smearing. A charged sheet over the film draws in 3×10¹² holes per cm², and the values come from a straight line through the potential's change in the film. The ions are frozen. Electrons were tried first, with frozen ions, and gave no value.", "program": "Our DFT code (PAW, 500 eV)", "known_error": "The permittivity was 5% too high on average, against 36 measured crystals. This inverse capacitance wasn't compared with measurements. A k-mesh twice as fine moved it by up to 0.3 m²/F on ten electrodes. VASP repeated it within 0.5 on five of the six stacks that had a value in both codes.", "moment_of_the_cell_bohr_magnetons": 39.4, "errors_from_the_lines_bend_and_any_leak_alone": {"permittivity": 0.002, "inverse_capacitance_m2_per_F": 0.03}, "electronic_permittivity": 3.95, "inverse_interface_capacitance_m2_per_F": -0.5, "added_oxide_thickness_A": -0.2}, "bulk_crystal": {"method": "The dielectric response of the film's bulk crystal in r²SCAN+rVV10, along the film's normal, at 0 K and in a fixed cell", "program": "our DFT code", "known_error": "Against measurements, the electronic value was 5% too high on average (41 crystals). The static one was a median of 5% off (43), but up to 60% too high where a mode is soft, and over three times too high in rutile.", "pressure_at_this_lattice_GPa": 0.2, "static_permittivity": 10.5, "electronic_permittivity": 3.95}, "structure": {"about": "As relaxed above. The first 30 atoms are the film's.", "cell_in_the_plane_A": [[4.099, 0.0], [0.0, 4.099]], "symbols": "Cl La O O La Cl Cl La O O La Cl Cl La O O La Cl Cl La O O La Cl Cl La O O La Cl Fe Fe Fe Fe Fe Fe Fe Fe Fe Fe Fe Fe Fe Fe", "positions_A": "2.03 0.02 49.61; -0.02 2.07 48.22; -0.02 0.02 47.00; 2.03 2.07 47.00; 2.03 0.02 45.79; -0.02 2.07 44.46; 2.03 0.02 42.65; -0.02 2.07 41.31; -0.02 0.02 40.10; 2.03 2.07 40.10; 2.03 0.02 38.89; -0.02 2.07 37.55; 2.03 0.02 35.74; -0.02 2.07 34.41; -0.02 0.02 33.20; 2.03 2.07 33.20; 2.03 0.02 31.98; -0.02 2.07 30.65; 2.03 0.02 28.84; -0.02 2.07 27.51; -0.02 0.02 26.29; 2.03 2.07 26.29; 2.03 0.02 25.08; -0.02 2.07 23.75; 2.03 0.02 21.94; -0.02 2.07 20.60; -0.02 0.02 19.39; 2.03 2.07 19.39; 2.03 4.12 18.18; 4.08 2.07 16.85; 3.06 1.05 6.00; 3.06 3.10 7.40; 3.06 1.05 8.81; 3.05 3.10 10.21; 3.06 1.05 11.61; 3.05 3.10 13.04; 3.06 1.05 14.34; 1.01 3.10 6.00; 1.01 1.05 7.40; 1.01 3.10 8.81; 1.01 1.04 10.21; 1.00 3.09 11.61; 1.01 1.04 13.04; 1.00 3.09 14.34"}, "run_times": ["structure search with the learned potential PET-MAD and D3 (44 atoms): 52 s on 16 vCPUs (Intel Xeon).", "r²SCAN+rVV10 relaxation of the stack in our DFT code (44 atoms): 467 s on 16 vCPUs (AMD EPYC).", "r²SCAN+rVV10 gating of the stack with frozen ions in our DFT code, 2 runs (44 atoms): 325 to 359 s each on 16 vCPUs (AMD EPYC).", "r²SCAN+rVV10 gating of the stack with relaxed ions in our DFT code (44 atoms): 1,004 s on 16 vCPUs (AMD EPYC).", "r²SCAN+rVV10 dielectric response of the bulk crystal in our DFT code (6 atoms): 34 s on 16 vCPUs (AMD EPYC)."]}